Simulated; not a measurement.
{"formula": "Ti2MnCo3", "space_group": "P6_3/mmc", "property": "magnetic ordering temperature, exchange couplings and magnons", "method": {"name": "r²SCAN linear response, with a classical Monte Carlo", "program": "The DFT code and UppASD 6.0.2"}, "notes": ["The spins are turned slightly, with all the electrons free to relax, and the energy is mapped on E = −Σ J e·e over pairs of unit vectors, so a positive J favours parallel spins.", "The Curie–Weiss temperature is much rougher than an ordering temperature, and can have the wrong sign where couplings compete.", "A coupling's neighbours are the number of such pairs that an atom of its first site has, on average.", "The remaining notes are on the crystal's structure and ground state.", "r²SCAN puts the magnetic metals Cr, Fe and Co too low in energy beside many of their compounds, so one that has been made can seem unstable, most of all where that element is among its competing phases.", "r²SCAN can give a metal moments that are too large, or that the real one lacks, and can choose the wrong order."], "caution": "Some of these results are doubtful; see the notes after them.", "structure": {"cell": {"a": 4.815, "c": 7.632}, "sites": [["Ti", "4f", "1/3", "2/3", 0.0554], ["Mn", "2a", 0, 0, 0], ["Co", "6h", 0.8286, 0.6572, 0.25]], "relaxed_in": "r²SCAN", "starting_structure": "a calculated one from the Alexandria database"}, "values": {"curie_temperature_K": 721, "mean_field_temperature_K": 990, "curie_weiss_temperature_K": 937, "model_keeps_the_order": true, "magnon_bandwidth_meV": 829, "spin_wave_stiffness_meV_Å2": 751, "exchange_stiffness_pJ_per_m": 16, "mean_spins_with_what_they_induce_μB": {"Mn": 1.69, "Co": 0.83}, "chief_couplings": [{"pair": "Co–Co", "distance_Å": 2.34, "neighbours": 2, "J_meV": 42.0}, {"pair": "Co–Co", "distance_Å": 2.48, "neighbours": 2, "J_meV": 3.6}, {"pair": "Co–Co", "distance_Å": 4.07, "neighbours": 4, "J_meV": -2.1}, {"pair": "Co–Co", "distance_Å": 4.82, "neighbours": 4, "J_meV": -2.0}, {"pair": "Co–Co", "distance_Å": 4.82, "neighbours": 2, "J_meV": 0.0}, {"pair": "Mn–Co", "distance_Å": 2.38, "neighbours": 6, "J_meV": 50.7}, {"pair": "Mn–Co", "distance_Å": 4.12, "neighbours": 12, "J_meV": 1.7}, {"pair": "Mn–Mn", "distance_Å": 3.82, "neighbours": 2, "J_meV": -8.1}, {"pair": "Mn–Mn", "distance_Å": 7.63, "neighbours": 2, "J_meV": -3.4}]}, "ground_state": {"method": "r²SCAN", "program": "dft", "energy_above_hull_meV_per_atom": 174, "magnetic_order": "ferrimagnetic"}, "notes_on_the_results": {"notes": ["In this calculation it is a metal. The moment on Ti (1.00 μB) counts as induced, and not as a spin. Induced moments are by Hirshfeld's partitioning.", "All of one atom's couplings add up to: Mn +367, Co +204 meV. The model fades them out between 12 and 24 Å, and each sum is of the faded ones, though the chief couplings are given whole.", "In the model this order is stable against every small turn, so no spiral, canting or other order lies lower.", "Pairs with the small moments of Co carry 95% of the couplings. Such moments change their size as they turn, which the model leaves out, so the temperatures are rough.", "The magnons are from linear spin-wave theory without anisotropy. Their stiffness is the geometric mean of three principal values that run from 570 to 860 meV Å². The higher magnons would be broadened by the electrons' spin flips.", "The response is on a k-mesh of 700 points, with a smearing of 0.1 eV.", "A metal's distant couplings converge slowly. In our test on 142 metals of up to 16 atoms, by the force theorem, a k-mesh 1.5 times as fine, with the couplings faded out by 36 Å, changed the mean-field temperature by a median 1%. It changed those stiffnesses and magnon speeds that we would give as values by a median 3%, and one in ten by over 14%, and it reversed the order's stability against small turns in 9 of the metals.", "The remaining notes are on the crystal's structure and ground state.", "The crystal lies 174 meV per atom above another structure of this formula, one built by analogy with a form of Ti₂Co₃Ga, in space group P-3m1."]}, "run_times": {"this_property": ["r²SCAN single point (12 atoms, 144 k-points, spin-polarised, light settings): 16 s on 4 vCPUs (Intel Xeon).", "r²SCAN single point with exchange couplings (12 atoms, 700 k-points, spin-polarised): 13 min on 16 vCPUs (Intel Xeon).", "UppASD, classical Heisenberg Monte Carlo temperature scan with the model's ground state and spin waves (8 spins and 12,036 couplings per cell, supercells of some thousands of spins): 11 min on 4 vCPUs (AMD EPYC).", "Together these used 4.1 vCPU-hours."]}}